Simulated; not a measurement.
{"formula": "Ti4PN2S", "space_group": "P-6m2", "property": "optical response and colour of a metal", "method": {"name": "r²SCAN", "program": "dft", "known_error": "In our tests on 21 metals, its reflectance near 633 nm missed the measured one by 4 percentage points in the median, but by 19 to 28 in copper, TiN and AuAl₂, and in an earlier test by 38 in VN."}, "notes": ["The spectrum is that of independent particles, without local fields or spin–orbit coupling. The free electrons' damping isn't calculated, but taken as 0.1 eV. The transitions between bands are smeared by 0.1 eV, and their lifetimes, which would smooth peaks and dips, are left out.", "A reflectance is a flat surface's at normal incidence, and the colour is that of its mirror reflection in daylight. They and ε are means over polarisations. The film is free-standing and has that mean ε, and the sunlight is AM1.5G. The sphere is far smaller than the wavelength, and a value for a range is a mean over photon energy.", "The lowest plasmon is taken as the first energy at which ε₁ rises through zero with an ε₂ under 2, or under 5 if that zero is sharp. The strongest peak of energy loss can lie far higher. Over 8 eV ε₁ often grazes zero, so the plasmon can be many eV wide, and another zero could have counted. Its energy hasn't been tested against measurement."], "structure": {"cell": {"a": 3.172, "c": 11.136}, "sites": [["Ti", "2g", 0, 0, 0.3471], ["Ti", "2h", "1/3", "2/3", 0.153], ["P", "1a", 0, 0, 0], ["N", "2i", "2/3", "1/3", 0.2516], ["S", "1d", "1/3", "2/3", 0.5]], "relaxed_in": "r²SCAN", "starting_structure": "a calculated one from the Open Quantum Materials Database"}, "values": {"unscreened_plasma_energy_of_free_electrons_eV": 3.92, "least_unscreened_plasma_energy_over_polarisations_eV": 3.8, "polarisation_of_plasmon_and_onset": "none, as they are those of the mean ε", "lowest_plasmon_eV": 19.34, "interband_onset_eV": null, "reflectance_percent": {"450 nm": 53, "550 nm": 52, "633 nm": 57, "650 nm": 58}, "permittivity_at_633_nm": {"ε1": -3.2, "ε2": 19}, "interband_ε2": {"0.5 eV": 34, "0.75 eV": 37, "1 eV": 32, "1.25 eV": 34, "1.5 eV": 30, "2 eV": 19, "3 eV": 11, "5 eV": 8.0}, "plasmonic_quality_−ε1/ε2_at_633_nm": 0.16, "colour_CIELAB": {"L*": 78, "a*": 2, "b*": 1, "C*": 2}, "sunlight_absorbed_by_an_opaque_piece_percent": 42, "daylight_through_a_10_nm_film_percent": 25, "width_of_hyperbolic_range_eV": 0.0, "absorption_of_a_small_sphere_in_water_um2_per_um3": {"400 to 700 nm": 18, "700 to 1350 nm": 4.6}, "mean_interband_ε2_from_800_to_2500_nm": 34}, "ground_state": {"method": "r²SCAN", "program": "dft", "energy_above_hull_meV_per_atom": 50, "magnetic_order": "none"}, "notes_on_the_results": {"notes": ["The free electrons' plasma energy is 3.92 eV (4.0 across c and 3.8 along c). The mean ε₁ first rises through zero at 0.87 eV, but with an ε₂ of 36 that is too damped to count as a plasmon. The lowest zero that is sharp, or has little loss, is the plasmon at 19.34 eV.", "Up to 8 eV, the mean ε₂ of the transitions between bands has a local peak of 8.5 at 7.5 eV. It is already over 1 at 0.3 eV, the lowest energy that is looked at, so no onset is given. A clear window, in which it stays under 1 just above the plasmon, is looked for only where the plasmon lies under 5 eV.", "The absorption of a small sphere of it in water has no strong, clear peak between 0.5 and 5 eV, but rises to 47 μm² per μm³ by 5 eV. The sphere's plasmon needs ε₁ near −3.5 and a small ε₂.", "From 3.22 eV to 4.01 eV, ε₁ is negative for one polarisation and positive for another, and that is the widest of several such stretches. But to count as hyperbolic it has to be larger in size than ε₂ in both, and no such range is 0.05 eV wide. Within that stretch it comes nearest at 3.52 eV, where ε is 2.2 + 8.3i across c and −4.1 + 8.2i along c."]}, "run_times": {"this_property": ["r²SCAN single point with independent-particle optics (8 atoms, 784 k-points, 89 bands, k·p interpolation between the k-points): 69 s on 4 vCPUs (AMD EPYC)."]}}